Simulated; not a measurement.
{"formula": "ScAg3In", "space_group": "Cmcm", "property": "relaxed structure and formation energy", "method": {"name": "r²SCAN", "program": "dft", "known_error": "On alloys and other crystals with few anions or none in our tests, it missed measured formation enthalpies by 0.05 eV per atom and volumes by 1.5% on average. Its competing phases and elements may have used any of our builds. Put on one zero, their energies agreed within 0.13 meV per atom in nine of ten, but about one magnetic run in fifty ended in another state."}, "notes": ["A learned potential took the relaxation's first steps, and DFT finished it. No distortion of lower symmetry was looked for, except any that an order of spins or orbitals brings, so the crystal may be unstable against one.", "The hull is built from a list of measured and predicted phases of these elements, in the same method. Most of those were relaxed by a learned potential and then loosely by DFT, which in a few left the potential's cell as it was.", "In our tests the cohesive energies of 22 transition metals missed by 0.4 eV per atom on average, and a compound carries its elements' errors in proportion.", "The states at the Fermi level are averaged over about 0.1 eV.", "A label such as Ag1 counts that element's sites, in the structure's order.", "The formation energy is relative to hcp Sc (ferromagnetic in r²SCAN, unlike the real metal; the moments lower that metal by about 40 meV per Sc atom), fcc Ag and tetragonal In.", "Our list of phases has no other structure of this formula, so none was compared."], "values": {"formation_energy_eV_per_atom": -0.237, "energy_above_hull_meV_per_atom": 33, "cohesive_energy_eV_per_atom": 3.24, "band_gap_eV": 0.0, "states_at_fermi_level_per_eV_per_atom": 0.27, "unenhanced_sommerfeld_coefficient_mJ_per_K2_per_mol_of_atoms": 0.63, "density_g_per_cm3": 8.57, "volume_Å3_per_atom": 18.74, "magnetic_order": "none", "dimensions_of_bonding": 3, "is_polar": false, "nearest_neighbours_Å": {"Ag–Ag": 2.83, "Sc–Ag": 2.89, "Ag–In": 2.91}, "neighbours": {"Sc": "9 Ag at 2.89 to 3.04 Å and 1 In at 3.21 Å", "Ag1": "5 Ag (2 at 2.83, 2 at 2.85 and 1 at 3.21 Å), 2 Sc at 2.91 Å and 3 In (2 at 2.93 and 1 at 3.04 Å)", "Ag2": "4 In (2 at 2.91 and 2 at 2.92 Å), 4 Sc (2 at 2.93 and 2 at 2.94 Å) and 2 Ag at 3.16 and 3.21 Å", "Ag3": "5 Ag (2 at 2.85, 2 at 2.86 and 1 at 3.16 Å), 3 Sc (2 at 2.89 and 1 at 3.04 Å) and 2 In at 2.92 Å", "In": "9 Ag at 2.91 to 3.04 Å and 1 Sc at 3.21 Å"}, "lowest_mixture_of_other_formulas": [{"formula": "ScAg2In", "space_group": "Fm-3m", "share_of_atoms": 0.8, "formation_energy_eV_per_atom": -0.337, "structure_is_from": "the Materials Project"}, {"formula": "Ag", "share_of_atoms": 0.2}], "energy_above_that_mixture_meV_per_atom": 33}, "structure": {"cell": {"a": 4.895, "b": 15.654, "c": 4.891}, "sites": [["Sc", "4c", 0, 0.1464, 0.25], ["Ag", "4c", 0, 0.5454, 0.25], ["Ag", "4c", 0, 0.7507, 0.25], ["Ag", "4c", 0, 0.9525, 0.25], ["In", "4c", 0, 0.3512, 0.25]], "relaxed_in": "r²SCAN", "before_relaxation": {"source": "a calculated one from the Alexandria database", "space_group": "Cmcm", "cell": {"a": 4.947, "b": 15.708, "c": 4.958}, "sites": [["Sc", "4c", 0, 0.1463, 0.25], ["Ag", "4c", 0, 0.5462, 0.25], ["Ag", "4c", 0, 0.7502, 0.25], ["Ag", "4c", 0, 0.952, 0.25], ["In", "4c", 0, 0.351, 0.25]]}}, "notes_on_the_results": {"notes": ["No lower state came from starting with parallel spins."]}, "run_times": {"relaxation_and_ground_state": ["The learned potential PET-MAD, first guess at the structure, which DFT may not use (10 atoms): 15 s on 4 vCPUs (AMD EPYC).", "r²SCAN single point, 5 runs (10 atoms): from 10 s (200 k-points, light settings) to 21 s (480 k-points) on 4 vCPUs (AMD EPYC), summing to 83 s.", "r²SCAN relaxation (10 atoms, 224 k-points, 7 steps): 11 s on 16 vCPUs (AMD EPYC).", "r²SCAN single point with band energies (10 atoms, 240 k-points, bands at 202 k-points): 11 s on 16 vCPUs (AMD EPYC).", "Together these used 12 vCPU-minutes."]}}